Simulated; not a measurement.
{"formula": "Ni6AlB2", "space_group": "Immm", "property": "optical response and colour of a metal", "method": {"name": "r²SCAN", "program": "dft", "known_error": "In our tests on 21 metals, its reflectance near 633 nm missed the measured one by 4 percentage points in the median, but by 19 to 28 in copper, TiN and AuAl₂, and in an earlier test by 38 in VN."}, "notes": ["The spectrum is that of independent particles, without local fields or spin–orbit coupling. The free electrons' damping isn't calculated, but taken as 0.1 eV. The transitions between bands are smeared by 0.1 eV, and their lifetimes, which would smooth peaks and dips, are left out.", "A reflectance is a flat surface's at normal incidence, and the colour is that of its mirror reflection in daylight. They and ε are means over polarisations. The film is free-standing and has that mean ε, and the sunlight is AM1.5G. The sphere is far smaller than the wavelength, and a value for a range is a mean over photon energy.", "The lowest plasmon is taken as the first energy at which ε₁ rises through zero with an ε₂ under 2, or under 5 if that zero is sharp. The strongest peak of energy loss can lie far higher. Over 8 eV ε₁ often grazes zero, so the plasmon can be many eV wide, and another zero could have counted. Its energy hasn't been tested against measurement."], "values": {"unscreened_plasma_energy_of_free_electrons_eV": 2.75, "least_unscreened_plasma_energy_over_polarisations_eV": 2.32, "polarisation_of_plasmon_and_onset": "along a", "lowest_plasmon_eV": 21.22, "interband_onset_eV": null, "reflectance_percent": {"450 nm": 54, "550 nm": 61, "633 nm": 60, "650 nm": 60}, "permittivity_at_633_nm": {"ε1": -5.5, "ε2": 22}, "interband_ε2": {"0.5 eV": 108, "0.75 eV": 66, "1 eV": 49, "1.25 eV": 32, "1.5 eV": 25, "2 eV": 22, "3 eV": 9.1, "5 eV": 7.6}, "plasmonic_quality_−ε1/ε2_at_633_nm": 0.25, "colour_CIELAB": {"L*": 82, "a*": -2, "b*": 6, "C*": 6}, "sunlight_absorbed_by_an_opaque_piece_percent": 37, "daylight_through_a_10_nm_film_percent": 23, "width_of_hyperbolic_range_eV": 0.0, "absorption_of_a_small_sphere_in_water_um2_per_um3": {"400 to 700 nm": 20, "700 to 1350 nm": 4.7}, "mean_interband_ε2_from_800_to_2500_nm": 51}, "structure": {"cell": {"a": 6.648, "b": 6.849, "c": 7.544}, "sites": [["Ni", "8l", 0, 0.2095, 0.2418], ["Ni", "8m", 0.3059, 0, 0.3232], ["Ni", "8n", 0.295, 0.191, 0], ["Al", "2a", 0, 0, 0], ["Al", "2c", 0.5, 0.5, 0], ["B", "4g", 0, 0.3487, 0], ["B", "4j", 0.5, 0, 0.1197]], "relaxed_in": "r²SCAN", "starting_structure": "a calculated one from the Alexandria database"}, "ground_state": {"method": "r²SCAN", "program": "dft", "energy_above_hull_meV_per_atom": 68, "magnetic_order": "none"}, "notes_on_the_results": {"notes": ["The free electrons' plasma energy is 2.75 eV (3.0 along a, 2.9 along b and 2.3 along c). The plasmon is given for light polarised along a, where the crystal conducts best. That polarisation's ε₁ first rises through zero at 3.54 eV, but with an ε₂ of 8.1 that is too damped to count as a plasmon. The lowest zero that is sharp, or has little loss, is the plasmon at 21.22 eV.", "For light polarised along a, the ε₂ of the transitions between bands is already over 1 at 0.3 eV, the lowest energy that is looked at, so no onset is given. A clear window, in which it stays under 1 just above the plasmon, is looked for only where the plasmon lies under 5 eV.", "At 633 nm, depending on the polarisation, it reflects 58% along a, 60% along b and 63% along c, a contrast of 6 points by the unrounded values.", "The absorption of a small sphere of it in water has no strong, clear peak between 0.5 and 5 eV, but rises to 55 μm² per μm³ by 5 eV. The sphere's plasmon needs ε₁ near −3.5 and a small ε₂.", "From 5.33 eV to 7.69 eV, ε₁ is negative for one polarisation and positive for another, and that is the widest of several such stretches. But to count as hyperbolic it has to be larger in size than ε₂ in both, and no such range is 0.05 eV wide. Within that stretch it comes nearest at 5.64 eV, where ε is −0.01 + 7.4i along a, 1.1 + 6.5i along b and −1.3 + 6.3i along c."]}, "run_times": {"this_property": ["r²SCAN single point with independent-particle optics (18 atoms, 7×7×7 k-mesh, 238 bands, k·p interpolation between the k-points): 74 s on 16 vCPUs (AMD EPYC)."]}}